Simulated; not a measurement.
{"formula": "Sc3Co2Ga4", "space_group": "C2/m", "property": "orbital make-up of the electronic states", "method": {"name": "r²SCAN, with Löwdin's projections of the states", "program": "our DFT code", "known_error": "In our tests on 61 crystals, our DFT code and VASP agreed within 0.05 eV on a centre and 1 point on a share nine times in ten, but another choice of orbitals often changes a share by 10 to 60% of itself, and typically moves a centre by 0.1 eV, or by 0.3 for an early metal's d and 0.7 for a metal's p."}, "notes": ["Our DFT code projects the states on free atoms' orbitals, made orthogonal by Löwdin's method, and our own script averages over energy, so counts and shares are approximate.", "A shell's centre is the mean energy of the middle 80% of its filled states, over all its element's atoms, and its marks are the means around their 10% and 90% points. Its count includes its share of the bonds, so a formally empty shell has one too.", "Energies are from the Fermi level, and states are counted down to −12 eV, or −17 for Sc 3d, Ga 4s and Ga 4p. A shell may have gaps between its marks, so its centre is a mean and needn't be a level. Weight in a distant band can pull a mark far out, and the centre too.", "Densities of states are of both spins, and are converged to about 5%, except beside narrow peaks and in dips. Those at the Fermi level are averaged over about 0.1 eV, so beside a steep edge they take in its tail.", "The rest of the states lies in shells that aren't named, such as most elements' outer s, or in no orbital, as between the atoms. Most metals' empty p shells aren't projected on, so their neighbours' counts and shares take in part of that weight.", "The d shell of Sc is wide enough to take in part of the neighbours' states, so its weight in the filled states and at the Fermi level can be too high.", "The remaining notes are on the crystal's structure and ground state.", "r²SCAN puts the magnetic metals Cr, Fe and Co too low in energy beside many of their compounds, so one that has been made can seem unstable, most of all where that element is among its competing phases.", "r²SCAN can give a metal moments that are too large, or that the real one lacks, and can choose the wrong order."], "caution": "The crystal's structure or ground state is in some doubt; see the notes after the results.", "values": {"filled_shells": {"Sc 3d": {"electrons_per_atom": 1.8, "centre_eV": -1.76, "lower_mark_eV": -5.6, "upper_mark_eV": -0.3}, "Co 3d": {"electrons_per_atom": 7.8, "centre_eV": -2.02, "lower_mark_eV": -3.4, "upper_mark_eV": -0.8}, "Ga 4s": {"electrons_per_atom": 1.2, "centre_eV": -6.7, "lower_mark_eV": -8.9, "upper_mark_eV": -2.8}, "Ga 4p": {"electrons_per_atom": 2.6, "centre_eV": -2.6, "lower_mark_eV": -6.3, "upper_mark_eV": -0.6}}, "states_at_the_fermi_level_per_eV_per_atom": 0.54, "mean_states_per_eV_per_atom_in_ranges_from_the_fermi_level": {"−1.5 to 0 eV": 0.89, "−0.3 to 0 eV": 0.52, "0 to 0.3 eV": 0.54, "0 to 1.5 eV": 0.59}, "shares_at_the_fermi_level_percent": {"Sc 3d": 41, "Co 3d": 28, "Ga 4p": 25, "Ga 4s": 2, "the rest": 5}, "states_at_the_fermi_level_per_eV_per_atom_of_its_element": {"Sc 3d": 0.66, "Co 3d": 0.67, "Ga 4s": 0.022, "Ga 4p": 0.3}}, "structure": {"cell": {"a": 10.009, "b": 4.122, "c": 7.845, "beta": 109.78}, "sites": [["Sc", "2a", 0, 0, 0], ["Sc", "4i", 0.3629, 0, 0.3174], ["Co", "4i", 0.3217, 0, 0.6473], ["Ga", "4i", 0.0881, 0, 0.4048], ["Ga", "4i", 0.2814, 0, 0.9269]], "relaxed_in": "r²SCAN", "starting_structure": "a calculated one from the Alexandria database"}, "ground_state": {"method": "r²SCAN", "program": "our DFT code", "energy_above_hull_meV_per_atom": 59, "magnetic_order": "antiferromagnetic"}, "notes_on_the_results": {"notes": ["Within 1.5 eV of the Fermi level the density of states, per eV and atom and averaged over about 0.1 eV, is highest (1.16) at −1.05 eV. Within 1.5 eV of the Fermi level it is lowest (0.47) at +1.00 eV.", "The remaining notes are on the crystal's structure and ground state.", "In its magnetic order, a distortion shifts atoms by up to 0.03 Å, which is averaged out in the structure that is given."]}, "run_times": {"this_property": ["Our DFT code, r²SCAN single point with density of states (18 atoms, 175 k-points, 1,053-point k-mesh for the density of states, spin-polarised): 3.4 min on 16 vCPUs (AMD EPYC)."]}}